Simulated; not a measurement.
{"material": "amorphous SiO₂/largely crystalline HfO₂ with an oxide layer of 75% Be and 25% Th", "family": "dipole layers between amorphous silica and largely crystalline hafnia", "design": {"dopant": "Be", "codopant": "Th", "share": 25}, "added_cations_1e14_per_cm2": {"Be": 5.44, "Th": 1.81}, "method": "Learned potentials made this structure. NEP89 quenched the two films, and PET-MAD relaxed them, and then, with every mass set to 25 u, melted the middle of the stack at 5000 K, held it at 3200 K for 4.5 ps, cooled it to 1400 K in 9 ps and then to 100 K, and relaxed it. r²SCAN at 500 eV (PAW, Γ point, dipole correction) then relaxed it for up to 12 steps, towards 0.12 eV/Å. Atoms tagged 0 stayed where the potentials put them, and those tagged 2 moved as one body. The undoped stacks' and crystalline oxides' values were calculated beforehand in the DFT code, with the same PAW files. A threshold shift is the vacuum step of a blank, which is the same stack with a layer of HfO₂, less this stack's.", "check_against_measurements": "This method missed its check: for six elements, differences between mean shifts were 0.32 V off, where 0.25 was allowed and predicting no change gives 0.44. That supports a large change's direction, and not its size. The other quantities are unchecked. No measured shift was compared for Be. No measured shift was compared for Th.", "limits": "There is no silicon channel, gate metal or fixed charge, and the layer was put at the interface by hand. The potentials have no explicit long-range electrostatics. PET-MAD's energies favour large dipoles more than r²SCAN's do, so it probably exaggerates differences between layers. The slab's free faces can set its gap. The melt's height is fixed by an assumed volume for each oxide, which the added thickness mostly repeats.", "note": "This is one small glass. Its step scatters from glass to glass by 0.6 to 1.2 V, depending on the layer, so only the mean of many is a prediction. A state's shares are as the DFT code divides it among the atoms, and another division would give other shares.", "zero_of_the_shifts": "The blank only adds HfO₂ to HfO₂, which should shift nothing, yet its vacuum step lies 0.26 ± 0.05 V from that of the stack with no layer, for an unknown cause. So the zero of these shifts is unsure by about that much, and those from the blank were mostly more negative than the measured ones. This layer's mean shift is negative from the blank and positive from the stack with no layer, so the calculation doesn't show which way it moves a threshold.", "threshold_shift_of_all_cells_V": {"mean": -0.109, "standard_error": 0.065, "cells": 127, "mean_from_the_stack_with_no_layer": 0.157}, "r2SCAN": {"vacuum_step_hafnia_less_silica_eV": -2.078, "slab_gap_eV": 4.032, "highest_filled_state_shares": {"O": 0.93, "Si": 0.0, "Hf": 0.02, "Be": 0.01, "Th": 0.03}, "lowest_empty_state_shares": {"O": 0.39, "Si": 0.0, "Hf": 0.61, "Be": 0.0, "Th": 0.01}, "threshold_shift_V": 0.301, "largest_force_left_eV_per_angstrom": 0.111, "dopants": {"Be": {"effective_coordination_number": 3.16, "oxygen_bond_angstrom": 1.578, "share_of_its_oxygens_on_Si": 0.65, "share_of_its_oxygens_on_Hf": 0.47}, "Th": {"effective_coordination_number": 4.77, "oxygen_bond_angstrom": 2.317, "share_of_its_oxygens_on_Si": 0.29, "share_of_its_oxygens_on_Hf": 0.57}}, "Si_O_Si_bridges": 40, "oxygens_on_one_Si": 16, "O_O_bonds": 0}, "structure_from_the_learned_potentials": {"cell_angstrom": [10.5, 10.5, 29.0], "elements": "O O Si O Si Si Si O O O O Si O O O O O O O Si O Si O Si O Si Si O O Si O Si O O O O O Si O O Si O Si Si O O Si O O O O Si Si O O O Si O Si O O O O O O O O Si O Si Si O O O O O Hf O O Hf Hf Hf O O Hf O O O O O Hf O O Hf Hf Hf Hf O O O O O Hf O Hf O O O Hf O O O O O O O Hf Hf Hf Hf Hf O Hf Hf O O O O O O Hf O O Hf O O O Hf O O Hf O O O Be O Th O O O Be O Be O O O O O Th Be Be Be", "tags": "101011100100100101101010100100100100001110111010000001001110011101100010112121111111211222211212121111211221211222221111112121111111211112211111111111111111111111", "positions_angstrom": [[3.4, 1.333, 10.197], [4.858, 1.587, 7.853], [5.151, 7.08, 9.687], [4.294, 5.002, 6.931], [10.245, 5.27, 13.625], [3.978, 0.958, 11.633], [7.476, 2.095, 14.378], [9.667, 4.363, 6.335], [8.791, 8.791, 8.479], [10.007, 9.406, 18.408], [9.619, 6.216, 7.999], [8.195, 3.984, 6.956], [5.866, 8.456, 12.851], [8.882, 0.385, 5.384], [7.023, 5.058, 6.6], [8.11, 4.671, 11.108], [2.601, 3.229, 6.119], [3.33, 8.43, 14.01], [0.003, 3.679, 10.179], [2.325, 1.642, 6.22], [6.737, 2.695, 15.658], [7.65, 1.052, 6.23], [1.761, 8.292, 11.937], [9.894, 7.629, 8.735], [1.237, 9.862, 14.189], [5.708, 5.776, 7.188], [1.197, 8.036, 6.459], [10.192, 7.428, 10.294], [0.794, 8.129, 8.057], [0.125, 5.529, 6.905], [6.013, 8.382, 10.148], [8.999, 10.402, 8.484], [2.305, 1.253, 7.823], [3.41, 6.187, 14.922], [0.942, 1.291, 5.478], [7.701, 0.554, 7.782], [5.988, 5.991, 8.775], [3.509, 1.893, 8.73], [7.652, 9.947, 11.552], [9.702, 1.037, 12.616], [7.086, 3.402, 11.492], [0.524, 9.231, 5.607], [6.2, 9.284, 11.494], [2.29, 9.315, 13.1], [2.894, 3.298, 14.425], [8.339, 3.732, 8.553], [3.387, 3.532, 12.932], [3.242, 3.494, 8.74], [4.696, 9.592, 7.296], [5.389, 7.23, 6.526], [7.774, 2.646, 6.177], [4.857, 0.524, 6.595], [4.173, 8.086, 7.204], [8.076, 2.349, 10.692], [3.883, 7.493, 8.697], [3.593, 0.827, 5.611], [8.923, 3.657, 10.048], [4.61, 4.469, 16.786], [0.231, 7.795, 11.748], [1.544, 5.079, 7.565], [6.196, 0.616, 5.696], [7.466, 9.892, 19.034], [4.712, 6.413, 11.11], [9.875, 9.093, 12.262], [0.556, 6.672, 5.838], [9.538, 0.23, 9.996], [5.67, 3.738, 10.867], [10.387, 0.167, 5.964], [2.803, 8.039, 6.343], [2.924, 4.26, 7.334], [9.168, 10.438, 11.538], [10.269, 0.291, 7.574], [2.598, 2.73, 20.929], [8.412, 1.018, 20.801], [6.016, 4.499, 21.792], [5.046, 2.79, 20.196], [1.741, 6.246, 22.769], [4.943, 6.272, 20.291], [2.261, 3.815, 11.835], [1.506, 6.002, 19.097], [10.12, 6.101, 16.31], [2.708, 4.455, 15.961], [8.964, 5.844, 14.472], [8.433, 8.192, 20.767], [9.426, 0.997, 22.547], [0.385, 1.191, 19.215], [1.867, 3.024, 17.041], [6.014, 0.999, 21.799], [8.212, 2.747, 22.894], [3.07, 7.997, 22.73], [6.904, 6.252, 21.174], [7.744, 2.657, 18.855], [0.801, 5.111, 14.859], [1.741, 9.743, 22.773], [3.902, 7.968, 20.876], [6.904, 2.748, 21.174], [1.728, 2.739, 18.948], [8.21, 6.241, 22.889], [7.843, 6.227, 19.464], [2.414, 9.537, 17.087], [10.058, 6.483, 18.392], [6.944, 4.852, 17.708], [9.428, 4.497, 22.534], [6.387, 7.825, 18.089], [6.008, 3.072, 17.405], [3.066, 0.995, 22.72], [10.489, 2.739, 21.831], [5.754, 9.493, 15.633], [6.904, 9.749, 21.177], [8.394, 4.284, 20.816], [2.511, 6.178, 20.954], [8.209, 9.743, 22.9], [10.488, 6.245, 21.833], [10.488, 9.743, 21.842], [6.013, 7.999, 21.801], [0.701, 4.492, 23.607], [4.018, 4.5, 20.89], [3.98, 1.015, 20.86], [2.452, 7.837, 15.914], [8.786, 4.547, 18.781], [5.809, 6.33, 16.848], [8.095, 8.584, 14.548], [9.426, 7.997, 22.543], [8.388, 7.978, 18.575], [3.068, 4.499, 22.719], [4.443, 4.83, 12.888], [1.737, 6.088, 17.045], [2.281, 7.949, 19.284], [4.121, 7.477, 17.038], [5.415, 1.287, 17.836], [4.716, 6.828, 13.526], [2.488, 9.814, 20.907], [0.7, 0.997, 23.616], [8.959, 0.791, 18.742], [8.279, 7.039, 16.601], [9.514, 4.083, 16.886], [2.937, 4.526, 19.086], [1.74, 2.744, 22.767], [0.7, 7.992, 23.614], [7.469, 0.486, 14.283], [1.552, 9.861, 18.888], [6.238, 6.57, 14.862], [9.32, 1.211, 16.781], [2.948, 0.942, 19.029], [9.757, 2.464, 13.202], [2.86, 0.081, 12.355], [5.012, 9.692, 17.574], [0.364, 7.914, 15.706], [10.288, 3.852, 12.781], [0.333, 4.235, 19.351], [7.877, 7.059, 14.965], [4.921, 9.691, 20.212], [6.775, 9.53, 14.513], [7.091, 2.923, 13.049], [4.264, 2.218, 12.568], [9.11, 2.466, 14.632], [5.288, 0.097, 11.409], [0.133, 6.432, 12.585], [9.705, 9.997, 14.904], [9.407, 2.683, 16.205], [4.888, 4.901, 11.369], [0.81, 3.806, 11.446]]}, "structure_after_r2SCAN": {"cell_angstrom": [10.5, 10.5, 29.0], "elements": "O O Si O Si Si Si O O O O Si O O O O O O O Si O Si O Si O Si Si O O Si O Si O O O O O Si O O Si O Si Si O O Si O O O O Si Si O O O Si O Si O O O O O O O O Si O Si Si O O O O O Hf O O Hf Hf Hf O O Hf O O O O O Hf O O Hf Hf Hf Hf O O O O O Hf O Hf O O O Hf O O O O O O O Hf Hf Hf Hf Hf O Hf Hf O O O O O O Hf O O Hf O O O Hf O O Hf O O O Be O Th O O O Be O Be O O O O O Th Be Be Be", "tags": "101011100100100101101010100100100100001110111010000001001110011101100010112121111111211222211212121111211221211222221111112121111111211112211111111111111111111111", "positions_angstrom": [[3.335, 1.265, 10.175], [4.858, 1.587, 7.853], [5.069, 6.979, 9.72], [4.294, 5.002, 6.931], [9.764, 5.086, 13.64], [3.702, 0.797, 11.653], [7.024, 1.804, 14.317], [9.667, 4.363, 6.335], [8.791, 8.791, 8.479], [9.358, 9.111, 18.453], [9.619, 6.216, 7.999], [8.195, 3.984, 6.956], [5.595, 8.364, 12.991], [8.882, 0.385, 5.384], [7.023, 5.058, 6.6], [7.834, 4.409, 11.153], [2.601, 3.229, 6.119], [3.111, 8.375, 14.116], [-0.282, 3.304, 10.297], [2.325, 1.642, 6.22], [6.179, 2.423, 15.526], [7.65, 1.052, 6.23], [1.539, 7.983, 12.149], [9.894, 7.629, 8.735], [0.947, 9.58, 14.303], [5.708, 5.776, 7.188], [1.197, 8.036, 6.459], [10.163, 7.339, 10.283], [0.794, 8.129, 8.057], [0.125, 5.529, 6.905], [5.892, 8.246, 10.292], [8.999, 10.402, 8.484], [2.305, 1.253, 7.823], [2.79, 6.018, 14.778], [0.942, 1.291, 5.478], [7.701, 0.554, 7.782], [5.988, 5.991, 8.775], [3.509, 1.893, 8.73], [7.45, 9.82, 11.599], [9.416, 0.878, 12.673], [6.751, 3.165, 11.417], [0.524, 9.231, 5.607], [5.99, 9.167, 11.62], [2.028, 9.17, 13.179], [2.484, 3.121, 14.448], [8.339, 3.732, 8.553], [3.028, 3.347, 12.967], [3.242, 3.494, 8.74], [4.696, 9.592, 7.296], [5.389, 7.23, 6.526], [7.774, 2.646, 6.177], [4.857, 0.524, 6.595], [4.173, 8.086, 7.204], [7.67, 2.142, 10.512], [3.883, 7.493, 8.697], [3.593, 0.827, 5.611], [8.661, 3.427, 10.076], [4.063, 4.286, 16.719], [-0.001, 7.606, 11.809], [1.544, 5.079, 7.565], [6.196, 0.616, 5.696], [6.789, 9.618, 19.032], [4.501, 6.261, 11.08], [9.672, 8.943, 12.262], [0.556, 6.672, 5.838], [9.416, 0.169, 10.048], [5.332, 3.582, 10.857], [10.387, 0.167, 5.964], [2.803, 8.039, 6.343], [2.924, 4.26, 7.334], [8.967, 10.297, 11.552], [10.269, 0.291, 7.574], [1.882, 2.428, 20.953], [7.711, 0.721, 20.818], [5.304, 4.187, 21.82], [4.331, 2.463, 20.274], [1.029, 5.934, 22.797], [4.243, 5.958, 20.336], [1.902, 3.593, 11.876], [0.89, 5.713, 19.084], [9.534, 5.853, 16.345], [2.147, 4.265, 15.959], [8.446, 5.61, 14.461], [7.724, 7.914, 20.799], [8.714, 0.685, 22.574], [-0.262, 0.913, 19.226], [1.251, 2.823, 17.012], [5.302, 0.687, 21.827], [7.5, 2.435, 22.921], [2.358, 7.685, 22.758], [6.192, 5.94, 21.202], [7.124, 2.346, 18.79], [0.269, 4.914, 14.914], [1.029, 9.431, 22.8], [3.196, 7.658, 20.901], [6.192, 2.436, 21.202], [1.1, 2.451, 18.917], [7.498, 5.929, 22.917], [7.264, 5.914, 19.558], [1.818, 9.254, 17.142], [9.446, 6.213, 18.414], [6.343, 4.578, 17.746], [8.716, 4.185, 22.562], [5.75, 7.491, 18.234], [5.442, 2.819, 17.264], [2.354, 0.683, 22.748], [9.777, 2.427, 21.858], [5.481, 9.213, 15.784], [6.192, 9.437, 21.205], [7.692, 3.927, 20.839], [1.804, 5.87, 20.985], [7.497, 9.431, 22.928], [9.776, 5.933, 21.861], [9.776, 9.431, 21.87], [5.301, 7.687, 21.829], [-0.011, 4.18, 23.634], [3.317, 4.182, 20.932], [3.271, 0.711, 20.899], [1.898, 7.656, 15.844], [8.156, 4.235, 18.813], [5.295, 6.1, 16.848], [7.702, 8.295, 14.566], [8.714, 7.685, 22.57], [7.749, 7.677, 18.633], [2.356, 4.187, 22.746], [4.05, 4.667, 12.869], [1.176, 5.893, 17.054], [1.682, 7.652, 19.304], [3.598, 7.267, 16.907], [4.745, 1.105, 17.77], [4.266, 6.665, 13.531], [1.776, 9.509, 20.939], [-0.012, 0.685, 23.644], [8.312, 0.504, 18.751], [7.634, 6.726, 16.631], [8.913, 3.833, 16.9], [2.307, 4.228, 19.095], [1.028, 2.432, 22.795], [-0.012, 7.68, 23.642], [7.038, 0.198, 14.244], [0.916, 9.568, 18.904], [5.73, 6.33, 14.844], [8.743, 0.946, 16.804], [2.292, 0.652, 19.048], [9.354, 2.276, 13.286], [2.513, -0.118, 12.268], [4.48, 9.441, 17.602], [-0.223, 7.689, 15.729], [9.895, 3.649, 12.853], [-0.295, 3.94, 19.362], [7.356, 6.797, 14.96], [4.228, 9.389, 20.229], [6.324, 9.203, 14.48], [6.755, 2.601, 12.944], [3.916, 2.025, 12.655], [8.627, 2.227, 14.666], [5.036, -0.052, 11.534], [-0.326, 6.255, 12.612], [9.273, 9.718, 14.92], [8.861, 2.42, 16.24], [4.576, 4.753, 11.378], [0.452, 3.531, 11.566]]}, "run_times": ["melt and quench of 2 cells with the learned potential PET-MAD, 64 runs (162 atoms): 2,350 to 7,315 s each on 4 vCPUs (AMD EPYC, Intel Xeon).", "r²SCAN relaxation, 128 runs (162 atoms): 141 to 1,270 s each on 16 vCPUs (AMD EPYC, Intel Xeon).", "HSE06 single point, 4 runs (162 atoms): 645 to 1,052 s each on 16 vCPUs (AMD EPYC, Intel Xeon)."]}